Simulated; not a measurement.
{"formula": "SrZn2(AsO4)2", "space_group": "P2_1/c", "property": "point defect", "of": {"defect": "interstitial H"}, "method": {"name": "HSE06 supercell at one k-point, with the atoms held where r²SCAN left them after a search in PBEsol, and corrected for its size", "program": "VASP 6.6.1, with our DFT code for the band gap and the permittivities, and pydefect 0.10.1 for the correction", "known_error": "This sort of defect wasn't checked systematically, but donors' levels deeper than 0.1 eV were 0.3 eV from measured ones on average, and anion vacancies' 0.5 eV."}, "notes": ["Charges from +1 to −1 were calculated, in a supercell of 104 atoms whose images lie 12.4 Å apart. There, at one mean-value k-point, away from Γ, VASP relaxed eleven defect structures with PBEsol, and then, with r²SCAN, the best at each charge that the defect held. A relaxation stops, often at its first step in the second functional, once it is predicted to gain under 4 meV more in the first or 8 meV in the second, and that gain is counted. One that runs out of steps may have up to 50 meV left. The size correction (after Kumagai and Oba) uses a static permittivity of 7.1 to 7.6 by axis.", "Only its likeliest places were calculated, so a lower one may have been missed. Only the nearest neighbours are listed, so longer bonds may be left out.", "The remaining notes are on the crystal's structure and ground state.", "The gap in r²SCAN is typically 20 to 30% too narrow, by our tests."], "caution": "Some of these results are doubtful; see the notes after them.", "structure": {"cell": {"a": 8.597, "b": 9.753, "c": 9.278, "beta": 92.06}, "sites": [["Sr", "4e", 0.2487, 0.0834, 0.1149], ["Zn", "4e", 0.0769, 0.6851, 0.0485], ["Zn", "4e", 0.4276, 0.0735, 0.7217], ["As", "4e", 0.0595, 0.0827, 0.7512], ["As", "4e", 0.4503, 0.7033, 0.062], ["O", "4e", 0.0195, 0.0647, 0.312], ["O", "4e", 0.0607, 0.6255, 0.6151], ["O", "4e", 0.0693, 0.2002, 0.6189], ["O", "4e", 0.2382, 0.0664, 0.8324], ["O", "4e", 0.2832, 0.6322, 0.0002], ["O", "4e", 0.4164, 0.2056, 0.5677], ["O", "4e", 0.4283, 0.6331, 0.6186], ["O", "4e", 0.4746, 0.1037, 0.3025]], "relaxed_in": "r²SCAN", "starting_structure": "a measured one from the Crystallography Open Database"}, "values": {"host_band_gap_eV": 5.08, "stable_charges": [1, -1], "transition_levels": [{"charges": "+1/-1", "above_valence_band_eV": 3.65, "below_conduction_band_eV": 1.42}]}, "ground_state": {"method": "r²SCAN", "program": "our DFT code", "energy_above_hull_meV_per_atom": 0, "magnetic_order": "none"}, "notes_on_the_results": {"notes": ["VASP then ran HSE06 on four of the defect's structures and on the perfect cell, with the atoms held. Those are the states that were stable in r²SCAN or might become so, and the hybrid hasn't tested any other charge. The valence-band top is the perfect cell's highest level, moved by r²SCAN's step from its k-point to the true top, and the gap of 5.1 eV is HSE06's by our DFT code.", "As the Fermi level rises through the gap, the defect's charge goes from +1 to −1. (+1/−1) lies 3.65 eV above the valence-band top and 1.42 eV below the conduction-band bottom. It takes more than one electron at once (negative U), and there the charge 0 lies 0.74 eV higher.", "Counting from the valence-band top, the study from r²SCAN's energies, in the same gap, has (+1/0) at 3.50 eV; (0/−1) at 3.53 eV. That study's energy at a charge of 0 isn't plain r²SCAN's, whose self-interaction tends to spread a carrier. The trapped electron's energy is taken from its orbital, as calculated in the same structure without that carrier. Not all of that study's levels are settled.", "At a charge of +1, it has 1 O at 1.02 Å. At a charge of −1, it has 1 O at 0.99 Å, and one O atom has moved 1.5 Å off its site.", "With self-interaction taken out, the study in r²SCAN traps an electron 1.58 eV from the conduction-band bottom, at a charge of 0. Methods can differ by half an eV or more on such a carrier, even on one structure.", "In r²SCAN the lowest state at a charge of −1 came from the proton's own structure, and lies 1.33 eV below the best from the other starting structures. From +1 to that state the H stays bonded to O, and one As–O bond lengthens from 1.80 to 2.86 Å.", "HSE06 often makes so wide a gap too narrow, by a few tenths of an eV or, in the widest, by over 2 eV, so levels may lie further from one edge or both than is given, and one just inside the true gap may be missed."]}, "run_times": {"this_property": ["Our DFT code, r²SCAN single point (52 atoms, 16 k-points): 14 s on 16 vCPUs (AMD EPYC).", "Our DFT code, HSE06 single point (52 atoms, 8 k-points): 3.6 min on 32 vCPUs (AMD EPYC).", "Our DFT code, r²SCAN single point with band energies (52 atoms, 36 k-points, bands at 4 k-points): 24 s on 16 vCPUs (AMD EPYC).", "Our DFT code, r²SCAN DFPT Γ-point phonons, permittivity and Born charges with their ground state (52 atoms, 16 k-points, further k-points of its own for the field's response): 5.8 min on 16 vCPUs (AMD EPYC).", "pydefect, finite-size charge corrections, 21 runs: 2 to 4 s each on 4 vCPUs, summing to 52 s.", "Its runs, timed or not, include those on the perfect crystal, and the semilocal search for the defect's structures."]}}